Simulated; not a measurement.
{"formula": "RhIr", "space_group": "P4/mmm", "property": "Bader charges", "method": {"name": "r²SCAN, with Bader's analysis of the density", "program": "our DFT code", "known_error": "In our tests on over 100 crystals, our DFT code's and VASP's mean charges of an element differed by 0.01 e in the median, and by about 0.3 e at most, in perchlorates, where our DFT code's match a calculation with all the electrons."}, "notes": ["A Bader charge is not an oxidation state: in a salt it's usually smaller, and in an alloy it also counts how the atoms share the space.", "Our own script averages the atoms' charges, and gives any maximum of the density on a bond between two like atoms of a non-metal or metalloid to those atoms.", "Electrons between the atoms, as in an electride, count as an atom's unless the density has a maximum there.", "The values leave out spin–orbit coupling."], "caution": "The crystal's structure or ground state is in some doubt; see the notes after the results.", "values": {"mean_charges_e": {"Rh": 0.11, "Ir": -0.11}, "mean_basin_volumes_Å3": {"Rh": 13.0, "Ir": 14.9}}, "structure": {"cell": {"a": 2.699, "c": 3.829}, "sites": [["Rh", "1a", 0, 0, 0], ["Ir", "1d", 0.5, 0.5, 0.5]], "relaxed_in": "r²SCAN", "starting_structure": "a calculated one from the Alexandria database"}, "ground_state": {"method": "r²SCAN", "program": "our DFT code", "energy_above_hull_meV_per_atom": 14, "magnetic_order": "none"}, "notes_on_the_results": {"notes": ["The remaining notes are on the crystal's structure and ground state.", "Another structure of this formula, one from the Materials Project in space group R-3m, lies 11 meV per atom below the crystal."]}, "run_times": {"this_property": ["Our DFT code, r²SCAN single point with Bader charges (2 atoms, 6,936 k-points): 8 s on 4 vCPUs (Intel Xeon)."]}}